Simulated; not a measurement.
{"formula": "Ti3AlN", "space_group": "Pm-3m", "property": "core-level shift in X-ray photoemission", "of": {"line": "Ti 2p", "reference": "titanium, in space group 194"}, "method": {"name": "r²SCAN without spin–orbit coupling, with a core electron lifted to the Fermi level on one atom in a supercell of 40 atoms, and the valence electrons relaxed (ΔSCF). Our own script subtracts the reference crystal's result", "program": "VASP 6.6.1", "known_error": "In our tests on 43 lines of metals it missed the measured shifts by 0.3 eV on average, and Pd's and Pt's in intermetallics were about 0.6 too high."}, "notes": ["A positive shift is a higher binding energy than the reference's. The initial-state part is from the level's depth in the ground state, and the screening part is positive where the hole is screened less well than in the reference. Satellites, vibrations and surfaces are left out.", "The level's depth is from the crystal's own cell, and the screening part from two runs of the supercell with the same settings, with the hole and without. There the hole's atom is a species of its own, and the others may have softer PAW files.", "The reference was calculated at its measured structure.", "The remaining notes are on the crystal's structure and ground state.", "A real form can lie above another if it is made at high pressure or temperature. DFT can also misrank two forms, as r²SCAN puts rutile above anatase, and hcp Co above bcc."], "values": {"binding_energy_from_the_fermi_level_eV": 453.92, "binding_energy_shift_eV": 0.12, "initial_state_part_eV": 0.19, "screening_part_eV": -0.07, "counted_from": "the Fermi level", "reference_counted_from": "the Fermi level"}, "structure": {"cell": {"a": 4.111}, "sites": [["Ti", "3c", 0, 0.5, 0.5], ["Al", "1a", 0, 0, 0], ["N", "1b", 0.5, 0.5, 0.5]], "relaxed_in": "r²SCAN", "starting_structure": "a calculated one from the Materials Project"}, "ground_state": {"method": "r²SCAN", "program": "our DFT code", "energy_above_hull_meV_per_atom": 55, "magnetic_order": "none"}, "notes_on_the_results": {"notes": ["The remaining notes are on the crystal's structure and ground state.", "The crystal lies 55 meV per atom above another structure of this formula, one built by analogy with a form of Hf₃AlN, in space group Cmcm."]}, "run_times": {"this_property": ["VASP, r²SCAN ground state with its core levels, 2 runs: 27 s (5 atoms, 1,372 k-points) and 37 s (2 atoms, 6,776 k-points) on 16 vCPUs (AMD EPYC).", "VASP, r²SCAN ΔSCF core-level binding energy from a ground state and a core-hole run, 2 runs: 8.3 min (36 atoms, 4×4×4 k-mesh) and 17 min (40 atoms, 54 k-points) on 16 vCPUs (AMD EPYC).", "Together these used 7.0 vCPU-hours.", "Its runs, timed or not, include those on its reference."]}}